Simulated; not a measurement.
{"formula": "La4Te2S3", "space_group": "Cmce", "property": "relaxed structure and formation energy", "method": {"name": "r²SCAN+rVV10", "program": "dft"}, "notes": ["A learned potential took the relaxation's first steps, and DFT finished it. No distortion of lower symmetry was looked for, except any that an order of spins or orbitals brings, so the crystal may be unstable against one.", "The values with spin–orbit coupling rest on a further run, with no atom moved. All the others leave it out.", "The hull is built from a list of measured and predicted phases of these elements, in the same method. Most of those were relaxed by a learned potential and then loosely by DFT, which in a few left the potential's cell as it was.", "The states at the Fermi level are averaged over about 0.1 eV.", "A label such as La1 counts that element's sites, in the structure's order.", "The formation energy is relative to double hcp La, trigonal Te and orthorhombic S₈.", "Our list of phases has no other structure of this formula, so none was compared."], "structure": {"cell": {"a": 7.804, "b": 16.32, "c": 7.871}, "sites": [["La", "8e", 0.25, 0.0348, 0.25], ["La", "8f", 0, 0.1993, 0.9569], ["Te", "8f", 0, 0.1069, 0.5776], ["S", "4a", 0, 0, 0], ["S", "8e", 0.25, 0.2115, 0.25]], "relaxed_in": "r²SCAN+rVV10", "before_relaxation": {"source": "a calculated one from the Alexandria database", "space_group": "Cmce", "cell": {"a": 7.853, "b": 16.382, "c": 7.88}, "sites": [["La", "8e", 0.25, 0.0349, 0.25], ["La", "8f", 0, 0.2005, 0.9576], ["Te", "8f", 0, 0.1062, 0.5777], ["S", "4a", 0, 0, 0], ["S", "8e", 0.25, 0.2112, 0.25]]}}, "values": {"formation_energy_eV_per_atom": -2.185, "energy_above_hull_meV_per_atom": 86, "cohesive_energy_eV_per_atom": 5.65, "band_gap_eV": 0.0, "states_at_fermi_level_per_eV_per_atom": 0.24, "unenhanced_sommerfeld_coefficient_mJ_per_K2_per_mol_of_atoms": 0.57, "density_g_per_cm3": 6.01, "volume_Å3_per_atom": 27.85, "magnetic_order": "none", "formation_energy_with_spin_orbit_eV_per_atom": -2.182, "band_gap_with_spin_orbit_eV": 0.0, "states_at_fermi_level_with_spin_orbit_per_eV_per_atom": 0.24, "dimensions_of_bonding": 3, "is_polar": false, "nearest_neighbours_Å": {"La–S": 2.83, "La–Te": 3.3}, "neighbours": {"La1": "3 S (2 at 2.83 and 1 at 2.88 Å), 4 Te (2 at 3.32 and 2 at 3.44 Å) and 2 La at 3.90 Å", "La2": "5 S (2 at 2.93, 2 at 3.03 and 1 at 3.27 Å), 4 Te (1 at 3.30, 1 at 3.34 and 2 at 4.19 Å) and 2 La at 4.04 Å", "Te": "8 La (6 at 3.30 to 3.44 and 2 at 4.19 Å)", "S1": "6 La (4 at 2.83 and 2 at 3.27 Å)", "S2": "5 La (1 at 2.88, 2 at 2.93 and 2 at 3.03 Å)"}, "lowest_mixture_of_other_formulas": [{"formula": "LaS", "space_group": "Fm-3m", "share_of_atoms": 0.444, "formation_energy_eV_per_atom": -2.466, "structure_is_from": "the Materials Project"}, {"formula": "La2Te3", "space_group": "Pnma", "share_of_atoms": 0.278, "formation_energy_eV_per_atom": -1.885, "structure_is_by_analogy": true}, {"formula": "La2TeS2", "space_group": "P-3m1", "share_of_atoms": 0.278, "formation_energy_eV_per_atom": -2.344, "structure_is_by_analogy": true}], "energy_above_that_mixture_meV_per_atom": 86}, "notes_on_the_results": {"notes": ["Through its 4 Te and 3 S, La1 shares faces with 8 La, edges with 4 La, and corners with 10 La. Through its 4 Te and 5 S, La2 shares faces with 10 La, edges with 2 La, and corners with 13 La.", "No lower state came from starting with parallel spins.", "It has no gap, as the valence and conduction bands overlap, by at least 0.28 eV.", "With spin–orbit coupling it has no gap, as the valence and conduction bands overlap by at least 0.27 eV. Without it there is none, as they overlap by at least 0.28 eV. The two overlaps come from different k-points, so a change in them needn't all be the coupling's."], "on_the_method": {"known_error": "On compounds with a large volume per atom in our tests, it missed measured formation enthalpies by 0.06 eV per atom and volumes by 1.7% on average. Its competing phases and elements may have used any of our builds. Put on one zero, their energies agreed within 0.13 meV per atom in nine of ten, but about one magnetic run in fifty ended in another state."}}, "run_times": {"relaxation_and_ground_state": ["The learned potential PET-MAD, first guess at the structure, which DFT may not use (18 atoms): 8 s on 4 vCPUs (AMD EPYC).", "r²SCAN+rVV10 single point (18 atoms, 3×3×3 k-mesh, spin-polarised): 29 s on 4 vCPUs (Intel Xeon).", "r²SCAN+rVV10 single point, 4 runs (18 atoms): from 10 s (90 k-points, light settings) to 19 s (90 k-points, spin-polarised, light settings) on 16 vCPUs, summing to 60 s.", "r²SCAN+rVV10 relaxation (18 atoms, 90 k-points, 5 steps): 17 s on 16 vCPUs (AMD EPYC).", "r²SCAN+rVV10 single point with band energies, 3 runs (18 atoms, 90 k-points): from 12 s (bands at 12 k-points) to 18 s (bands at 100 k-points) on 16 vCPUs, summing to 47 s.", "r²SCAN+rVV10 single point with density of states (18 atoms, 36 k-points, 288-point k-mesh for the density of states): 21 s on 16 vCPUs (Intel Xeon).", "r²SCAN+rVV10+SOC single point with density of states (18 atoms, 36 k-points, 288-point k-mesh for the density of states): 1.9 min on 16 vCPUs (Intel Xeon).", "r²SCAN+rVV10+SOC single point with band energies (18 atoms, 36 k-points, bands at 12 k-points): 47 s on 16 vCPUs (Intel Xeon).", "Together these used 85 vCPU-minutes."]}}